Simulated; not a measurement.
{"formula": "Ca(BH4)2", "space_group": "Fddd", "property": "spin–orbit splittings at the band edges", "method": {"name": "r²SCAN with spin–orbit coupling", "program": "dft", "known_error": "In our tests on 11 semiconductors with no atom heavier than tellurium, r²SCAN's split-off energies were typically 5% under the measured ones (in Carrier and Wei, arXiv:cond-mat/0403409), while its gaps are usually too narrow, and its spin splittings have had only one test against measurement (Sakano et al., arXiv:1205.3005)."}, "notes": ["The bands, and so the gap, were made self-consistent with spin–orbit coupling, with no atom moved.", "The crystal has an inversion, which with time reversal keeps every level twofold, so no band's spins are split.", "The remaining notes are on the crystal's structure and ground state.", "The gap in r²SCAN is typically 20 to 30% too narrow, by our tests."], "values": {"r²SCAN_gap_without_the_coupling_eV": 5.38, "r²SCAN_gap_with_the_coupling_eV": 5.38, "valence_top_at": "Γ", "conduction_bottom_at": "Γ", "valence_spin_splitting_meV": 0, "valence_spin_splitting_coefficient_α_eV_Å": 0, "conduction_spin_splitting_meV": 0, "conduction_spin_splitting_coefficient_α_eV_Å": 0}, "structure": {"origin_choice": 2, "cell": {"a": 7.356, "b": 8.741, "c": 12.969}, "sites": [["Ca", "8a", 0.125, 0.125, 0.125], ["B", "16g", 0.125, 0.125, 0.3487], ["H", "32h", 0.0118, 0.3779, 0.5449], ["H", "32h", 0.1109, 0.0125, 0.4031]], "relaxed_in": "r²SCAN", "starting_structure": "a calculated one from the Materials Project"}, "ground_state": {"method": "r²SCAN", "program": "dft", "energy_above_hull_meV_per_atom": 0, "magnetic_order": "none"}, "notes_on_the_results": {"notes": ["Without the coupling, neither edge is a threefold level that lies clear of the other bands, so no split-off energy is given."]}, "run_times": {"this_property": ["r²SCAN+SOC single point with band energies (22 atoms, 45 k-points, with a search for the band edges over many further k-points): 7 s on 16 vCPUs (AMD EPYC)."]}}